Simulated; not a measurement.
{"formula": "Na2CaGe", "space_group": "Pmmn", "property": "relaxed structure and formation energy", "method": {"name": "r²SCAN", "program": "dft", "known_error": "On alloys and other crystals with few anions or none in our tests, it missed measured formation enthalpies by 0.05 eV per atom and volumes by 1.5% on average. Its competing phases and elements may have used any of our builds. Put on one zero, their energies agreed within 0.13 meV per atom in nine of ten, but about one magnetic run in fifty ended in another state."}, "notes": ["A learned potential took the relaxation's first steps, and DFT finished it. No distortion of lower symmetry was looked for, except any that an order of spins or orbitals brings, so the crystal may be unstable against one.", "The hull is built from a list of measured and predicted phases of these elements, in the same method. Most of those were relaxed by a learned potential and then loosely by DFT, which in a few left the potential's cell as it was.", "The formation energy is relative to bcc Na, fcc Ca and diamond Ge.", "Our list of phases has no other structure of this formula, so none was compared."], "caution": "Some of these results are doubtful; see the notes after them.", "values": {"formation_energy_eV_per_atom": -0.309, "energy_above_hull_meV_per_atom": 69, "cohesive_energy_eV_per_atom": 2.34, "band_gap_eV": 0.16, "gap_is_direct": false, "least_direct_gap_eV": 0.27, "density_g_per_cm3": 2.49, "volume_Å3_per_atom": 26.41, "magnetic_order": "none", "dimensions_of_bonding": 3, "is_polar": false, "nearest_neighbours_Å": {"Na–Na": 2.91, "Ca–Ge": 3.15}, "neighbours": {"Na": "4 Na (1 at 2.91, 2 at 3.02 and 1 at 3.04 Å), 3 Ge (2 at 3.16 and 1 at 3.19 Å) and 3 Ca (1 at 3.36 and 2 at 3.77 Å)", "Ca": "4 Ge (2 at 3.15 and 2 at 3.19 Å) and 6 Na (2 at 3.36 and 4 at 3.77 Å)", "Ge": "4 Ca (2 at 3.15 and 2 at 3.19 Å) and 6 Na (4 at 3.16 and 2 at 3.19 Å)"}, "shortest_distances_of_other_pairs_Å": {"Ca–Ca": 3.97}, "lowest_mixture_of_other_formulas": [{"formula": "CaGe", "space_group": "Cmcm", "share_of_atoms": 0.5, "formation_energy_eV_per_atom": -0.757, "structure_is_from": "the Materials Project"}, {"formula": "Na", "share_of_atoms": 0.5}], "energy_above_that_mixture_meV_per_atom": 69}, "structure": {"origin_choice": 2, "cell": {"a": 5.085, "b": 5.945, "c": 6.989}, "sites": [["Na", "4e", 0.25, 0.0054, 0.1169], ["Ca", "2a", 0.25, 0.25, 0.5497], ["Ge", "2b", 0.25, 0.75, 0.7153]], "relaxed_in": "r²SCAN", "before_relaxation": {"source": "a calculated one from the Alexandria database", "space_group": "Pmmn", "origin_choice": 2, "cell": {"a": 5.129, "b": 6.022, "c": 6.974}, "sites": [["Na", "4e", 0.25, 0.0043, 0.1191], ["Ca", "2a", 0.25, 0.25, 0.5541], ["Ge", "2b", 0.25, 0.75, 0.7102]]}}, "notes_on_the_results": {"notes": ["With a gap as narrow as this crystal's, r²SCAN can put the wrong valley lowest, as it does in Ge.", "No moments survive from a start with parallel spins.", "The band gap is indirect, from a point near k = (0, 0.41, 0.5) to a point near k = (0, 0, 0.07). The least direct gap lies at a point near k = (0, 0, 0.07). Here k is in the reciprocal axes of the conventional cell.", "In r²SCAN, a gap as narrow as this crystal's is often half the real one, or less."]}, "run_times": {"relaxation_and_ground_state": ["The learned potential PET-MAD, first guess at the structure, which DFT may not use (8 atoms): 11 s on 4 vCPUs (AMD EPYC).", "r²SCAN single point, 4 runs (8 atoms): from 7 s (72 k-points, spin-polarised, light settings) to 19 s (48 k-points, spin-polarised) on 4 vCPUs (Intel Xeon), summing to 46 s.", "r²SCAN relaxation (8 atoms, 96 k-points, 5 steps): 22 s on 4 vCPUs (Intel Xeon).", "r²SCAN single point with band energies (8 atoms, 120 k-points, bands at 139 k-points): 5 s on 16 vCPUs (Intel Xeon).", "r²SCAN single point with band energies, 3 runs (8 atoms, 120 k-points): from 12 s (bands at 24 k-points) to 13 s (bands at 20 k-points) on 4 vCPUs (Intel Xeon), summing to 37 s.", "Together these used 9.1 vCPU-minutes."]}}